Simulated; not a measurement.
{"formula": "Nb2BN", "space_group": "Cmcm", "property": "plasma frequency and Fermi velocity", "method": {"name": "r²SCAN", "program": "The DFT code and BoltzTraP2 26.3.1", "known_error": "In our tests on 28 metals, its plasma frequencies missed the measured ones by 13% in the median and were mostly too high, most of all in the magnets Fe and FeSn, at 1.7 and 2.6 times the measured."}, "notes": ["BoltzTraP2 interpolated the bands from 1023 irreducible k-points. The sums over the Fermi surface are at 300 K, without spin–orbit coupling. The plasma frequency is Drude's, unscreened. All electrons are taken to have one mean free path λ, which isn't calculated. Correlations that make electrons heavier are left out."], "structure": {"cell": {"a": 3.166, "b": 17.91, "c": 3.115}, "sites": [["Nb", "4c", 0, 0.073, 0.25], ["Nb", "4c", 0, 0.3187, 0.25], ["B", "4c", 0, 0.4728, 0.25], ["N", "4c", 0, 0.1944, 0.25]], "relaxed_in": "r²SCAN", "starting_structure": "a calculated one from the Open Quantum Materials Database"}, "values": {"plasma_frequency_eV": 4.67, "rms_fermi_velocity_1e5_m_per_s": 5.84, "resistivity_times_mean_free_path_1e-16_ohm_m2": 14.8, "lowest_plasma_frequency_eV": 3.06, "highest_plasma_frequency_eV": 5.58, "resistivity_times_mean_free_path_along_best_axis_1e-16_ohm_m2": 11.3, "resistivity_times_mean_free_path_along_worst_axis_1e-16_ohm_m2": 28.3}, "ground_state": {"method": "r²SCAN", "program": "dft", "energy_above_hull_meV_per_atom": 33, "magnetic_order": "none"}, "notes_on_the_results": {"notes": ["The plasma frequency is 5.58 eV along a, 5.00 along c and 3.06 along b, with a root mean square of 4.67.", "The resistivity times λ is 11.3 × 10⁻¹⁶ Ω m² along a, 12.7 along c and 28.3 along b, with a harmonic mean of 14.8."]}, "run_times": {"this_property": ["r²SCAN single point with band energies (8 atoms, 560 k-points, bands at 160 k-points): 19 s on 4 vCPUs (AMD EPYC).", "r²SCAN single point with band energies, 4 runs (8 atoms, 560 k-points): from 5 s (bands at 320 k-points) to 10 s (bands at 1,023 k-points) on 16 vCPUs (AMD EPYC), summing to 29 s.", "BoltzTraP2, band interpolation and Boltzmann transport, 3 runs (8 atoms): from 9 s (5 bands, 160 irreducible k-points) to 15 s (6 bands, 1,023 irreducible k-points) on 4 vCPUs (Intel Xeon), summing to 34 s.", "Together these used 11 vCPU-minutes."]}}